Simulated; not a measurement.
{"formula": "CaBi2ScO6", "space_group": "R3", "property": "a calculation that gave no result", "of": {"calculation": "a fit to the energies of spin orders", "settings": {"transition": "Curie"}}, "method": {"name": "a fit to the energies of spin orders, for the crystal as relaxed in r²SCAN", "program": "The DFT code for the ground state"}, "notes": ["The remaining notes are on the crystal's structure and ground state.", "r²SCAN can choose the wrong magnetic order, or give one to a crystal that really has none."], "caution": "The crystal's structure or ground state is in some doubt; see the notes after the results.", "structure": {"cell": {"a": 5.776, "c": 15.01}, "sites": [["Ca", "3a", 0, 0, 0], ["Bi", "3a", 0, 0, 0.2144], ["Bi", "3a", 0, 0, 0.7213], ["Sc", "3a", 0, 0, 0.5074], ["O", "9b", 0.0183, 0.3995, 0.7809], ["O", "9b", 0.0582, 0.6715, 0.2748]], "relaxed_in": "r²SCAN", "starting_structure": "a calculated one from the Alexandria database"}, "ground_state": {"method": "r²SCAN", "program": "dft", "energy_above_hull_meV_per_atom": 92, "magnetic_order": "ferromagnetic", "kind_of_order_is_decided_in_this_method": false}, "notes_on_the_results": {"notes": ["The calculation in r²SCAN gave no ordering temperature. The couplings were to be fitted to the energies of collinear orders. 12 runs were made, in cells of up to 20 atoms, of which 10 are left out, for moments that changed their sizes or directions. The k-meshes have 64 to 125 points. That leaves too few to fix the couplings, so there are no values. Spins that turn over or change size with their order don't follow a Heisenberg model.", "The remaining notes are on the crystal's structure and ground state.", "The magnetic order is undecided, since the lowest states are too close to rank with confidence.", "The gap depends on the order: in r²SCAN and on the same k-points, another state, with opposed spins and no net moment, has a gap that is 0.26 eV wider.", "In r²SCAN, a gap as narrow as this crystal's is often half the real one, or less.", "By the formula's charges, its Bi has a partly filled s shell, so in the real crystal those ions may split into two valences, and have no moments. In our tests the lowest forms of BaBiO₃, SrBiO₃ and BiO₂ had two Bi sites and no moments."]}, "run_times": {"this_calculation": ["r²SCAN single point, 4 runs (10 atoms, 5×5×5 k-mesh, spin-polarised): 22 to 26 s each on 4 vCPUs (Intel Xeon), summing to 92 s.", "r²SCAN single point, 8 runs (spin-polarised): from 10 s to 29 s (both of those: 20 atoms, 64 k-points) on 16 vCPUs (Intel Xeon), summing to 2.2 min.", "Together these used 41 vCPU-minutes."]}}